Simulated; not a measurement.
{"formula": "LaMg2Ag2Sn2", "space_group": "R-3m", "property": "orbital make-up of the electronic states", "method": {"name": "r²SCAN, with Löwdin's projections of the states", "program": "our DFT code", "known_error": "In our tests on 61 crystals, our DFT code and VASP agreed within 0.05 eV on a centre and 1 point on a share nine times in ten, but another choice of orbitals often changes a share by 10 to 60% of itself, and typically moves a centre by 0.1 eV, or by 0.3 for an early metal's d and 0.7 for a metal's p."}, "notes": ["Our DFT code projects the states on free atoms' orbitals, made orthogonal by Löwdin's method, and our own script averages over energy, so counts and shares are approximate.", "A shell's centre is the mean energy of the middle 80% of its filled states, over all its element's atoms, and its marks are the means around their 10% and 90% points. Its count includes its share of the bonds, so a formally empty shell has one too.", "Energies are from the Fermi level, and states are counted down to −12 eV, or −17 for La 5d, Sn 5s and Sn 5p. A shell may have gaps between its marks, so its centre is a mean and needn't be a level. Weight in a distant band can pull a mark far out, and the centre too.", "Densities of states are of both spins, and are converged to about 5%, except beside narrow peaks and in dips. Those at the Fermi level are averaged over about 0.1 eV, so beside a steep edge they take in its tail.", "The rest of the states lies in shells that aren't named, such as most elements' outer s, or in no orbital, as between the atoms. Most metals' empty p shells aren't projected on, so their neighbours' counts and shares take in part of that weight.", "The d shell of La is wide enough to take in part of the neighbours' states, so its weight in the filled states and at the Fermi level can be too high.", "The f shell of La is empty in the free atom, so its count is mixed in from other states, and its weight in the filled states and at the Fermi level depends much on the projection.", "These states are calculated without spin–orbit coupling, which would split Sn 5p."], "values": {"filled_shells": {"La 5d": {"electrons_per_atom": 2.3, "centre_eV": -2.13, "lower_mark_eV": -6.6, "upper_mark_eV": -0.3}, "La 4f": {"electrons_per_atom": 0.1, "centre_eV": -1.37, "lower_mark_eV": -4.4, "upper_mark_eV": -0.2}, "Ag 4d": {"electrons_per_atom": 9.8, "centre_eV": -5.44, "lower_mark_eV": -6.0, "upper_mark_eV": -4.5}, "Sn 5s": {"electrons_per_atom": 1.5, "centre_eV": -7.63, "lower_mark_eV": -8.9, "upper_mark_eV": -3.7}, "Sn 5p": {"electrons_per_atom": 3.5, "centre_eV": -2.46, "lower_mark_eV": -5.4, "upper_mark_eV": -0.8}}, "states_at_the_fermi_level_per_eV_per_atom": 0.29, "mean_states_per_eV_per_atom_in_ranges_from_the_fermi_level": {"−1.5 to 0 eV": 0.37, "−0.3 to 0 eV": 0.27, "0 to 0.3 eV": 0.26, "0 to 1.5 eV": 0.39}, "shares_at_the_fermi_level_percent": {"La 5d": 38, "Sn 5p": 27, "La 4f": 5, "Ag 4d": 3, "Sn 5s": 2, "the rest": 26}, "states_at_the_fermi_level_per_eV_per_atom_of_its_element": {"La 5d": 0.78, "La 4f": 0.095, "Ag 4d": 0.029, "Sn 5s": 0.018, "Sn 5p": 0.27}}, "structure": {"cell": {"a": 4.671, "c": 25.812}, "sites": [["La", "3a", 0, 0, 0], ["Mg", "6c", 0, 0, 0.139], ["Ag", "6c", 0, 0, 0.4421], ["Sn", "6c", 0, 0, 0.2589]], "relaxed_in": "r²SCAN", "starting_structure": "a calculated one from the Alexandria database"}, "ground_state": {"method": "r²SCAN", "program": "our DFT code", "energy_above_hull_meV_per_atom": 14, "magnetic_order": "none"}, "notes_on_the_results": {"notes": ["Within 1.5 eV of the Fermi level the density of states, per eV and atom and averaged over about 0.1 eV, is highest (1.26) at the upper end of that range. Within 1.5 eV of the Fermi level it is lowest (0.17) at +0.55 eV."]}, "run_times": {"this_property": ["Our DFT code, r²SCAN single point with density of states (7 atoms, 9×9×9 k-mesh, 17×17×17 k-mesh for the density of states): 26 s on 16 vCPUs (AMD EPYC)."]}}